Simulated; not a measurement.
{"formula": "CuMn2Ti3(PO4)6", "space_group": "P1", "property": "magnetic ground state among collinear orders", "method": {"name": "r²SCAN+U (U = 1.7 eV on Mn and 1.4 eV on Ti)", "program": "dft", "known_error": "On oxides and halides with a U in our tests, it told rightly whether a magnet has a net moment or is an antiferromagnet in 158 of 184, missed measured ordered moments by 0.3 μB on average, and gave an order to 10 of 11 that really have none. Its competing phases and elements may have used any of our builds. Put on one zero, their energies agreed within 0.13 meV per atom in nine of ten, but about one magnetic run in fifty ended in another state."}, "notes": ["The moments are spins alone, and a site's is that within a sphere whose radius is about 0.4 of its atom's shortest bond.", "A label such as Mn1 counts that element's sites, in the structure's order.", "r²SCAN binds monovalent Cu in oxides too weakly against divalent Cu and the metal, by about 0.1 eV for each Cu atom in our test against measurement. So it makes Cu₂O unstable against CuO and Cu, though the real one is stable."], "caution": "Some of these results are doubtful; see the notes after them.", "structure": {"cell": {"a": 8.507, "b": 8.524, "c": 8.535, "alpha": 90.73, "beta": 119.28, "gamma": 119.36}, "sites": [["Cu", "1a", 0, 0, 0], ["Mn", "1a", 0.2892, 0.8671, 0.1492], ["Mn", "1a", 0.2957, 0.3633, 0.6538], ["Ti", "1a", 0.003, 0.5063, 0.5082], ["Ti", "1a", 0.5832, 0.7177, 0.2967], ["Ti", "1a", 0.5917, 0.2149, 0.8017], ["P", "1a", 0.087, 0.9079, 0.6942], ["P", "1a", 0.0984, 0.4041, 0.9086], ["P", "1a", 0.5023, 0.8104, 0.6088], ["P", "1a", 0.5083, 0.3204, 0.4087], ["P", "1a", 0.7939, 0.6072, 0.11], ["P", "1a", 0.7998, 0.1077, 0.1955], ["O", "1a", 0.1067, 0.9102, 0.8817], ["O", "1a", 0.1097, 0.7505, 0.6425], ["O", "1a", 0.1289, 0.4382, 0.7436], ["O", "1a", 0.1307, 0.2519, 0.9613], ["O", "1a", 0.2675, 0.5994, 0.0722], ["O", "1a", 0.2699, 0.1013, 0.7144], ["O", "1a", 0.3004, 0.6166, 0.5671], ["O", "1a", 0.3535, 0.1336, 0.2492], ["O", "1a", 0.4716, 0.303, 0.57], ["O", "1a", 0.4788, 0.8101, 0.4164], ["O", "1a", 0.4923, 0.979, 0.6608], ["O", "1a", 0.4933, 0.4856, 0.3492], ["O", "1a", 0.6149, 0.9429, 0.2045], ["O", "1a", 0.6178, 0.445, 0.9156], ["O", "1a", 0.6708, 0.6705, 0.1476], ["O", "1a", 0.6796, 0.1706, 0.0342], ["O", "1a", 0.7, 0.8234, 0.7606], ["O", "1a", 0.7437, 0.3808, 0.4934], ["O", "1a", 0.8676, 0.8666, 0.5285], ["O", "1a", 0.87, 0.3545, 0.8478], ["O", "1a", 0.8817, 0.5271, 0.2668], ["O", "1a", 0.9288, 0.0567, 0.1628], ["O", "1a", 0.9607, 0.2686, 0.3912], ["O", "1a", 0.9847, 0.765, 0.1124]], "relaxed_in": "r²SCAN+U (U = 1.7 eV on Mn and 1.4 eV on Ti)", "starting_structure": "a calculated one from the Materials Project"}, "values": {"magnetic_order": "ferrimagnetic", "kind_of_order_is_decided_in_this_method": false, "net_moment_μB_per_formula_unit": 9.0, "magnetisation_T": 0.24, "site_moments_μB": {"Cu": -0.76, "Mn1": 4.24, "Mn2": 4.33, "O1": -0.03, "O22": -0.05}, "list_of_orders_from_another_structure_or_filling": [{"order": "spins opposed in none of the Cu–Mn1 pairs at 2.94 Å, half of the Cu–Mn2 pairs at 4.95 Å and none at 5.02 Å", "energy_meV_per_magnetic_atom": -1.0}, {"order": "spins opposed in none of the Cu–Mn1 pairs at 2.94 Å, none of the Cu–Mn2 pairs at 4.95 Å and all at 5.02 Å", "energy_meV_per_magnetic_atom": -0.9}, {"order": "the ground state's order (spins opposed in all of the Cu–Mn1 pairs at 2.94 Å, all of the Cu–Mn2 pairs at 4.95 Å and all at 5.02 Å)", "energy_meV_per_magnetic_atom": -0.5}, {"order": "parallel spins", "energy_meV_per_magnetic_atom": 0}]}, "ground_state": {"method": "r²SCAN+U", "program": "dft", "energy_above_hull_meV_per_atom": 28}, "notes_on_the_results": {"notes": ["By their coarse meshes of k-points, the list's energies can be several meV off.", "The runs in the list of orders had another structure, spin state or filling of the orbitals than the ground state, so their energies don't measure the coupling of its spins.", "The crystal's relaxation began in space group R3 with 36 atoms in the primitive cell, and didn't keep that symmetry.", "The magnetic order is undecided, since the lowest states are too close to rank with confidence. One of them has opposed spins and no net moment, and the values are for another. Spins are opposed in all of the Cu–Mn1 pairs at 2.94 Å.", "No state is clearly lower than this one, of those found from 26 collinear starts. The list's distances and energies, per Cu or Mn atom, are from rougher runs with fewer k-points, on one structure close to the final one. With the two compared states relaxed and with the full k-points, this state lies 0.4 meV per Cu or Mn atom below parallel spins. The list leaves out further states, from −0.3 up.", "The starting structure's symmetry leaves electrons in a partly filled degenerate level, so strains that split it were tried too, and led to this state.", "Parallel spins gain 83 meV per Cu or Mn atom on leaving the crystal's symmetry, under which the electrons share a degenerate level's orbitals equally. That comes from filling some of those orbitals rather than others, together with the distortion, and mostly from the filling if the atoms hardly move. The comparison of the orders allows for it.", "The crystal has moments on Cu, which has no U, and in our tests on such compounds the gap in r²SCAN+U was typically a third of HSE06's."]}}